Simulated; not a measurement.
{"series": "Responses to fields and strains: AlN with n B on cation sites, in a cell of 48 formula units, as a film at +3% strain", "what_changes": "the number n", "about": "These values are gathered from the members' own records, and the series may have further members that aren't given here. A pair of members is compared in the methods that have both. The methods disagree on it if two put it in opposite orders, each by more than any stated margin, and it's otherwise too close to tell if one is within that margin. Signs are counted likewise. A percentage is null where the mean size is within the margin. Agreement between methods doesn't show that they're right.", "quantities": [{"quantity": "the wurtzite phase's static permittivity along c", "methods_and_checks": ["DFT, for one domain at 0 K, from structures that the learned potential PET-MAD proposed. Each functional has its own relaxations. Against measurements, the static permittivity of stress-free cells in r²SCAN+rVV10 had errors of −35 to +15% (9 values) in AlN and its alloys."], "members": [{"member": "n = 0 (Al48N48)", "r²SCAN+rVV10": 9.77, "r²SCAN": 9.76, "PBEsol": 10.56, "LDA": 10.27}, {"member": "n = 2 (Al46B2N48)", "r²SCAN+rVV10": 9.9, "r²SCAN": 9.9, "PBEsol": 10.68, "LDA": 10.39}, {"member": "n = 4 (Al44B4N48)", "r²SCAN+rVV10": 10.14, "r²SCAN": 10.15, "PBEsol": 10.89, "LDA": 10.59}, {"member": "n = 8 (Al40B8N48)", "r²SCAN+rVV10": 10.42, "r²SCAN": 10.4, "PBEsol": 11.26, "LDA": 10.94}], "agreement": {"margin": 0.05, "all methods": {"on_each_member's_sign": {"agree": 4, "disagree": 0}, "on_each_pair's_order": {"agree": 6, "disagree": 0}}, "r²SCAN against r²SCAN+rVV10": {"on_each_member's_sign": {"agree": 4, "disagree": 0}, "on_each_pair's_order": {"agree": 6, "disagree": 0}, "mean_difference": -0.005, "mean_absolute_difference_as_percent_of_the_mean_size": 0.1, "mean_absolute_difference_in_changes_between_members_as_percent_of_their_mean_size": 4.6}, "PBEsol against r²SCAN+rVV10": {"on_each_member's_sign": {"agree": 4, "disagree": 0}, "on_each_pair's_order": {"agree": 6, "disagree": 0}, "mean_difference": 0.79, "mean_absolute_difference_as_percent_of_the_mean_size": 7.9, "mean_absolute_difference_in_changes_between_members_as_percent_of_their_mean_size": 12.8}, "LDA against r²SCAN+rVV10": {"on_each_member's_sign": {"agree": 4, "disagree": 0}, "on_each_pair's_order": {"agree": 6, "disagree": 0}, "mean_difference": 0.49, "mean_absolute_difference_as_percent_of_the_mean_size": 4.9, "mean_absolute_difference_in_changes_between_members_as_percent_of_their_mean_size": 10.0}}}, {"quantity": "the wurtzite phase's e33, in C/m²", "methods_and_checks": ["DFT, for one domain at 0 K, from structures that the learned potential PET-MAD proposed. Each functional has its own relaxations. Against measurements, the constants e of stress-free cells in r²SCAN+rVV10 had errors of −13 to +24% (14 values) in AlN and its alloys."], "members": [{"member": "n = 0 (Al48N48)", "r²SCAN+rVV10": 2.13, "r²SCAN": 2.08, "PBEsol": 2.25, "LDA": 2.32}, {"member": "n = 2 (Al46B2N48)", "r²SCAN+rVV10": 2.13, "r²SCAN": 2.07, "PBEsol": 2.26, "LDA": 2.33}, {"member": "n = 4 (Al44B4N48)", "r²SCAN+rVV10": 2.15, "r²SCAN": 2.09, "PBEsol": 2.28, "LDA": 2.35}, {"member": "n = 8 (Al40B8N48)", "r²SCAN+rVV10": 2.21, "r²SCAN": 2.15, "PBEsol": 2.38, "LDA": 2.37}], "agreement": {"margin": 0.015, "all methods": {"on_each_member's_sign": {"agree": 4, "disagree": 0}, "on_each_pair's_order": {"agree": 4, "disagree": 0, "too_close_to_tell": 2}}, "r²SCAN against r²SCAN+rVV10": {"on_each_member's_sign": {"agree": 4, "disagree": 0}, "on_each_pair's_order": {"agree": 4, "disagree": 0, "too_close_to_tell": 2}, "mean_difference": -0.0575, "mean_absolute_difference_as_percent_of_the_mean_size": 2.7, "mean_absolute_difference_in_changes_between_members_as_percent_of_their_mean_size": 11.5}, "PBEsol against r²SCAN+rVV10": {"on_each_member's_sign": {"agree": 4, "disagree": 0}, "on_each_pair's_order": {"agree": 5, "disagree": 0, "too_close_to_tell": 1}, "mean_difference": 0.137, "mean_absolute_difference_as_percent_of_the_mean_size": 6.4, "mean_absolute_difference_in_changes_between_members_as_percent_of_their_mean_size": 57.7}, "LDA against r²SCAN+rVV10": {"on_each_member's_sign": {"agree": 4, "disagree": 0}, "on_each_pair's_order": {"agree": 5, "disagree": 0, "too_close_to_tell": 1}, "mean_difference": 0.188, "mean_absolute_difference_as_percent_of_the_mean_size": 8.7, "mean_absolute_difference_in_changes_between_members_as_percent_of_their_mean_size": 50.0}}}, {"quantity": "the wurtzite phase's d33 with its plane clamped, in pm/V", "methods_and_checks": ["DFT, for one domain at 0 K, from structures that the learned potential PET-MAD proposed. Each functional has its own relaxations. Against measurements, the constants d of stress-free cells in r²SCAN+rVV10 had errors of −22 to +28% (9 values) in AlN and its alloys."], "members": [{"member": "n = 0 (Al48N48)", "r²SCAN+rVV10": 7.27, "r²SCAN": 7.08, "PBEsol": 8.55, "LDA": 8.44}, {"member": "n = 2 (Al46B2N48)", "r²SCAN+rVV10": 7.09, "r²SCAN": 6.86, "PBEsol": 8.29, "LDA": 8.2}, {"member": "n = 4 (Al44B4N48)", "r²SCAN+rVV10": 7.0, "r²SCAN": 6.78, "PBEsol": 8.21, "LDA": 8.11}, {"member": "n = 8 (Al40B8N48)", "r²SCAN+rVV10": 6.8, "r²SCAN": 6.59, "PBEsol": 8.01, "LDA": 7.72}], "agreement": {"margin": 0.05, "all methods": {"on_each_member's_sign": {"agree": 4, "disagree": 0}, "on_each_pair's_order": {"agree": 6, "disagree": 0}}, "r²SCAN against r²SCAN+rVV10": {"on_each_member's_sign": {"agree": 4, "disagree": 0}, "on_each_pair's_order": {"agree": 6, "disagree": 0}, "mean_difference": -0.212, "mean_absolute_difference_as_percent_of_the_mean_size": 3.0, "mean_absolute_difference_in_changes_between_members_as_percent_of_their_mean_size": 8.7}, "PBEsol against r²SCAN+rVV10": {"on_each_member's_sign": {"agree": 4, "disagree": 0}, "on_each_pair's_order": {"agree": 6, "disagree": 0}, "mean_difference": 1.23, "mean_absolute_difference_as_percent_of_the_mean_size": 17.4, "mean_absolute_difference_in_changes_between_members_as_percent_of_their_mean_size": 16.0}, "LDA against r²SCAN+rVV10": {"on_each_member's_sign": {"agree": 4, "disagree": 0}, "on_each_pair's_order": {"agree": 6, "disagree": 0}, "mean_difference": 1.08, "mean_absolute_difference_as_percent_of_the_mean_size": 15.3, "mean_absolute_difference_in_changes_between_members_as_percent_of_their_mean_size": 50.0}}}, {"quantity": "the wurtzite phase's thickness coupling kt², in %", "methods_and_checks": ["DFT, for one domain at 0 K, from structures that the learned potential PET-MAD proposed. Each functional has its own relaxations. Against measurements, the coupling of stress-free cells in r²SCAN+rVV10 had errors of −4 to +94% (7 values) in AlN and its alloys."], "members": [{"member": "n = 0 (Al48N48)", "r²SCAN+rVV10": 15.2, "r²SCAN": 14.6, "PBEsol": 17.1, "LDA": 17.7}, {"member": "n = 2 (Al46B2N48)", "r²SCAN+rVV10": 14.7, "r²SCAN": 14.0, "PBEsol": 16.5, "LDA": 17.2}, {"member": "n = 4 (Al44B4N48)", "r²SCAN+rVV10": 14.3, "r²SCAN": 13.6, "PBEsol": 16.3, "LDA": 16.9}, {"member": "n = 8 (Al40B8N48)", "r²SCAN+rVV10": 14.0, "r²SCAN": 13.3, "PBEsol": 16.0, "LDA": 15.9}], "agreement": {"margin": 0.15, "all methods": {"on_each_member's_sign": {"agree": 4, "disagree": 0}, "on_each_pair's_order": {"agree": 6, "disagree": 0}}, "r²SCAN against r²SCAN+rVV10": {"on_each_member's_sign": {"agree": 4, "disagree": 0}, "on_each_pair's_order": {"agree": 6, "disagree": 0}, "mean_difference": -0.675, "mean_absolute_difference_as_percent_of_the_mean_size": 4.6, "mean_absolute_difference_in_changes_between_members_as_percent_of_their_mean_size": 7.5}, "PBEsol against r²SCAN+rVV10": {"on_each_member's_sign": {"agree": 4, "disagree": 0}, "on_each_pair's_order": {"agree": 6, "disagree": 0}, "mean_difference": 1.93, "mean_absolute_difference_as_percent_of_the_mean_size": 13.2, "mean_absolute_difference_in_changes_between_members_as_percent_of_their_mean_size": 17.5}, "LDA against r²SCAN+rVV10": {"on_each_member's_sign": {"agree": 4, "disagree": 0}, "on_each_pair's_order": {"agree": 6, "disagree": 0}, "mean_difference": 2.37, "mean_absolute_difference_as_percent_of_the_mean_size": 16.3, "mean_absolute_difference_in_changes_between_members_as_percent_of_their_mean_size": 52.5}}}, {"quantity": "the wurtzite phase's C33, in GPa", "methods_and_checks": ["DFT, for one domain at 0 K, from structures that the learned potential PET-MAD proposed. Each functional has its own relaxations. Against measurements, the stiffness of stress-free cells in r²SCAN+rVV10 had errors of −16 to +14% (19 values) in AlN and its alloys."], "members": [{"member": "n = 0 (Al48N48)", "r²SCAN+rVV10": 293.0, "r²SCAN": 294.0, "PBEsol": 264.0, "LDA": 275.0}, {"member": "n = 2 (Al46B2N48)", "r²SCAN+rVV10": 301.0, "r²SCAN": 303.0, "PBEsol": 272.0, "LDA": 284.0}, {"member": "n = 4 (Al44B4N48)", "r²SCAN+rVV10": 307.0, "r²SCAN": 308.0, "PBEsol": 278.0, "LDA": 290.0}, {"member": "n = 8 (Al40B8N48)", "r²SCAN+rVV10": 325.0, "r²SCAN": 326.0, "PBEsol": 297.0, "LDA": 307.0}], "agreement": {"margin": 1.5, "all methods": {"on_each_member's_sign": {"agree": 4, "disagree": 0}, "on_each_pair's_order": {"agree": 6, "disagree": 0}}, "r²SCAN against r²SCAN+rVV10": {"on_each_member's_sign": {"agree": 4, "disagree": 0}, "on_each_pair's_order": {"agree": 6, "disagree": 0}, "mean_difference": 1.25, "mean_absolute_difference_as_percent_of_the_mean_size": 0.4, "mean_absolute_difference_in_changes_between_members_as_percent_of_their_mean_size": 2.9}, "PBEsol against r²SCAN+rVV10": {"on_each_member's_sign": {"agree": 4, "disagree": 0}, "on_each_pair's_order": {"agree": 6, "disagree": 0}, "mean_difference": -28.8, "mean_absolute_difference_as_percent_of_the_mean_size": 9.4, "mean_absolute_difference_in_changes_between_members_as_percent_of_their_mean_size": 2.9}, "LDA against r²SCAN+rVV10": {"on_each_member's_sign": {"agree": 4, "disagree": 0}, "on_each_pair's_order": {"agree": 6, "disagree": 0}, "mean_difference": -17.5, "mean_absolute_difference_as_percent_of_the_mean_size": 5.7, "mean_absolute_difference_in_changes_between_members_as_percent_of_their_mean_size": 3.9}}}]}